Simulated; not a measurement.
{"formula": "SrCu6Ge2", "space_group": "P4/mmm", "property": "plasma frequency and Fermi velocity", "method": {"name": "r²SCAN", "program": "The DFT code and BoltzTraP2 26.3.1", "known_error": "In our tests on 28 metals, its plasma frequencies missed the measured ones by 13% in the median and were mostly too high, most of all in the magnets Fe and FeSn, at 1.7 and 2.6 times the measured."}, "notes": ["BoltzTraP2 interpolated the bands from 918 irreducible k-points. The sums over the Fermi surface are at 300 K, without spin–orbit coupling. The plasma frequency is Drude's, unscreened. All electrons are taken to have one mean free path λ, which isn't calculated. Correlations that make electrons heavier are left out."], "structure": {"cell": {"a": 4.192, "c": 7.885}, "sites": [["Sr", "1a", 0, 0, 0], ["Cu", "1b", 0, 0, 0.5], ["Cu", "1d", 0.5, 0.5, 0.5], ["Cu", "4i", 0, 0.5, 0.3287], ["Ge", "2h", 0.5, 0.5, 0.1684]], "relaxed_in": "r²SCAN", "starting_structure": "a calculated one from the Alexandria database"}, "values": {"plasma_frequency_eV": 5.46, "rms_fermi_velocity_1e5_m_per_s": 7.83, "resistivity_times_mean_free_path_1e-16_ohm_m2": 13.3, "lowest_plasma_frequency_eV": 4.97, "highest_plasma_frequency_eV": 5.69, "resistivity_times_mean_free_path_along_best_axis_1e-16_ohm_m2": 12.1, "resistivity_times_mean_free_path_along_worst_axis_1e-16_ohm_m2": 16.9}, "ground_state": {"method": "r²SCAN", "program": "dft", "energy_above_hull_meV_per_atom": 52, "magnetic_order": "none"}, "notes_on_the_results": {"notes": ["The plasma frequency is 5.69 eV in the ab plane and 4.97 along c, with a root mean square of 5.46. On their own k-mesh, these sums have 0.29 states per eV and atom at the Fermi level.", "The resistivity times λ is 12.1 × 10⁻¹⁶ Ω m² in the ab plane and 16.9 along c, with a harmonic mean of 13.3."]}, "run_times": {"this_property": ["r²SCAN single point with band energies (9 atoms, 384 k-points, bands at 65 k-points): 21 s on 4 vCPUs (AMD EPYC).", "r²SCAN single point with band energies, 6 runs (9 atoms, 384 k-points): from 12 s (bands at 354 k-points) to 20 s (bands at 320 k-points) on 16 vCPUs, summing to 96 s.", "BoltzTraP2, band interpolation and Boltzmann transport, 4 runs (9 atoms, 6 bands): from 12 s (354 irreducible k-points) to 16 s (65 irreducible k-points) on 4 vCPUs, summing to 57 s.", "Together these used 31 vCPU-minutes."]}}